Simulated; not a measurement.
{"formula": "Tb3CuGeSe7", "space_group": "P6_3", "property": "relaxed structure and formation energy", "method": {"name": "r²SCAN", "program": "our DFT code", "known_error": "On compounds of trivalent lanthanides with 4f in the core in our tests, it missed measured volumes by 1.5% and five formation enthalpies by 0.1 eV per atom on average. Its competing phases and elements may have used any of our builds. Put on one zero, their energies agreed within 0.13 meV per atom in nine of ten, but about one magnetic run in fifty ended in another state."}, "notes": ["A learned potential took the relaxation's first steps, and DFT finished it. No distortion of lower symmetry was looked for, except any that an order of spins or orbitals brings, so the crystal may be unstable against one.", "The hull is built from a list of measured and predicted phases of these elements, in the same method. Most of those were relaxed by a learned potential and then loosely by DFT, which in a few left the potential's cell as it was.", "A label such as Se1 counts that element's sites, in the structure's order.", "Our list of phases has no other structure of this formula, so none was compared.", "Tb is calculated as trivalent, with its 4f electrons held in the core, so their moment and levels are left out. Its PAW file is pslibrary's, regenerated with an added f projector that was set by agreement with VASP.", "Holding 4f in the core leaves false steps in formation energy from one lanthanide to the next. The energy above the hull mostly cancels these steps. A frozen 4f shell overstates the lanthanides' contraction. In our r²SCAN tests against measured cells, insulators' volumes were typically 2% too large with Pr or Nd and 1 to 2% too small with Dy to Tm, against 0.5% too large with Y, La or Lu.", "r²SCAN puts Cu's and Ag's filled d levels too high, so such a compound's gap is typically 0.6 to 1.1 eV too narrow, and can close."], "structure": {"cell": {"a": 10.293, "c": 6.146}, "sites": [["Tb", "6c", 0.1385, 0.3569, 0], ["Cu", "2a", 0, 0, 0.4357], ["Ge", "2b", "1/3", "2/3", 0.5837], ["Se", "2b", "1/3", "2/3", 0.2032], ["Se", "6c", 0.0942, 0.5737, 0.7458], ["Se", "6c", 0.1042, 0.2609, 0.4549]], "relaxed_in": "r²SCAN", "before_relaxation": {"source": "a calculated one from the Materials Project", "space_group": "P6_3", "cell": {"a": 10.38, "c": 6.104}, "sites": [["Tb", "6c", 0.1348, 0.3556, 0], ["Cu", "2a", 0, 0, 0.4514], ["Ge", "2b", "1/3", "2/3", 0.5825], ["Se", "2b", "1/3", "2/3", 0.1954], ["Se", "6c", 0.0932, 0.5751, 0.7483], ["Se", "6c", 0.1013, 0.2617, 0.469]]}}, "values": {"formation_energy_eV_per_atom": -1.497, "energy_above_hull_meV_per_atom": 0, "band_gap_eV": 1.5, "gap_is_direct": true, "least_direct_gap_eV": 1.5, "density_g_per_cm3": 6.87, "volume_Å3_per_atom": 23.5, "magnetic_order_without_4f_moments": "none", "dimensions_of_bonding": 3, "is_polar": true, "nearest_neighbours_Å": {"Cu–Se": 2.34, "Ge–Se": 2.34, "Tb–Se": 2.86}, "neighbours": {"Tb": "8 Se at 2.86 to 3.46 Å and 1 Cu at 3.23 Å", "Cu": "3 Se at 2.34 Å, 2 Cu at 3.07 Å and 3 Tb at 3.23 Å [CuSe₃ trigonal plane]", "Ge": "4 Se (1 at 2.34 and 3 at 2.37 Å) [GeSe₄ tetrahedron, angles 104 to 115°]", "Se1": "1 Ge at 2.34 Å and 3 Tb at 3.06 Å", "Se2": "1 Ge at 2.37 Å and 3 Tb (1 at 2.94, 1 at 3.01 and 1 at 3.20 Å)", "Se3": "1 Cu at 2.34 Å and 4 Tb (3 at 2.86 to 2.93 and 1 at 3.46 Å)"}, "shortest_distances_of_other_pairs_Å": {"Tb–Ge": 3.79}, "lowest_mixture_of_other_formulas": [{"formula": "Tb2Se3", "space_group": "Fddd", "share_of_atoms": 0.625, "formation_energy_eV_per_atom": -2.201, "structure_is_by_analogy": true}, {"formula": "Cu5Ge2Se7", "space_group": "C2", "share_of_atoms": 0.233, "formation_energy_eV_per_atom": -0.311, "structure_is_by_analogy": true}, {"formula": "GeSe2", "space_group": "P2_1/c", "share_of_atoms": 0.138, "formation_energy_eV_per_atom": -0.317, "structure_is_from": "the Materials Project"}, {"formula": "Ge", "share_of_atoms": 0.004}], "energy_above_that_mixture_meV_per_atom": -6}, "measured": ["Measured: density 6.985 g/cm³ (hexagonal, calculated from X-ray cell)."], "notes_on_the_results": {"notes": ["Through its 8 Se, Tb shares faces with 2 Tb, edges with 4 Tb, 1 Cu and 1 Ge, and corners with 6 Tb, 2 Cu and 2 Ge. Through its 3 Se, Cu shares edges with 3 Tb, and corners with 6 Tb. Through its 4 Se, Ge shares edges with 3 Tb, and corners with 6 Tb.", "The formation energy is relative to hcp Tb (taken without spin, though weak 5d moments would lower that metal by about 20 meV per atom in r²SCAN with 4f frozen), fcc Cu, diamond Ge and trigonal Se.", "The relaxed crystal is itself among the listed phases, one from the Materials Project, and the Materials Project or the COD lists a sample in its space group.", "No moments survive from a start with parallel spins.", "The band gap is direct, at a point near k = (0, 0, 0.34). Here k is in the reciprocal axes of the conventional cell."]}, "run_times": {"relaxation_and_ground_state": ["The learned potential PET-OMat, first guess at the structure, which DFT may not use (24 atoms): 11 s on 4 vCPUs (AMD EPYC).", "Our DFT code, r²SCAN single point, 2 runs (24 atoms): 51 s (96 k-points) and 1.9 min (36 k-points, spin-polarised) on 4 vCPUs (Intel Xeon 6975P-C).", "Our DFT code, r²SCAN relaxation (24 atoms, 36 k-points, 7 steps): 3.1 min on 4 vCPUs (Intel Xeon Platinum 8488C).", "Our DFT code, r²SCAN single point with band energies, 2 runs (24 atoms, 36 k-points): 23 s (bands at 13 k-points) and 31 s (bands at 37 k-points) on 16 vCPUs (AMD EPYC).", "Together these used 38 vCPU-minutes."]}}